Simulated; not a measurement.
{"formula": "Ni3RhSe8", "space_group": "P-3m1", "property": "one free layer's structure and bands, and the energy to peel it off the crystal", "method": {"name": "r²SCAN+rVV10", "program": "dft", "known_error": "In our tests its exfoliation energies lay within the wide scatter of measurements for three crystals and 35% under the one measurement for a fourth, and of gapless layers only graphene has been compared, whose work function it put 0.3 eV too low."}, "notes": ["Energies are for each Å² that the layer has in the crystal.", "The layer's values leave out spin–orbit coupling.", "The shortest contact between the crystal's layers is Se–Se.", "The layer was relaxed with about 14 Å of vacuum between its images, keeping its symmetry, and wasn't tested for distortions or unstable vibrations. Its cell is converged to about 0.3% by its stress, with any steps made between relaxations in fixed cells.", "The space group and the ground state are the bulk crystal's, as are the sizes of the errors in the later notes, though their warnings about the method hold for the layer too."], "values": {"exfoliation_energy_meV_per_Å2": 35.4, "exfoliation_energy_meV_per_atom": 131, "layer_band_gap_eV": 0.0, "layer_states_at_fermi_level_per_eV_per_atom": 0.27, "layer_work_function_eV": 5.52, "layer_magnetic_order": "none", "layer_thickness_between_outermost_nuclei_Å": 2.65, "layer_strain_when_freed_percent": -3.1, "layer_spacing_in_the_crystal_Å": 4.98, "shortest_contact_between_layers_Å": 3.27}, "structure": {"free_layer": {"layer_group_in_its_standard_setting": "p-3m1", "cell": {"a": 6.948, "b": 6.948, "gamma": 120.0}, "columns": ["element", "x", "y", "height_Å"], "atoms": [["Ni", 0.0, 0.5, 0.0], ["Ni", 0.5, 0.0, 0.0], ["Ni", 0.5, 0.5, 0.0], ["Rh", 0.0, 0.0, 0.0], ["Se", 0.1719, 0.3438, -1.325], ["Se", 0.1719, 0.8281, -1.325], ["Se", 0.6562, 0.8281, -1.325], ["Se", 0.6667, 0.3333, -1.26], ["Se", 0.3333, 0.6667, 1.26], ["Se", 0.3438, 0.1719, 1.325], ["Se", 0.8281, 0.1719, 1.325], ["Se", 0.8281, 0.6562, 1.325]], "relaxed_in": "r²SCAN+rVV10"}, "bulk_crystal": {"cell": {"a": 7.17, "c": 4.981}, "sites": [["Ni", "3e", 0.5, 0, 0], ["Rh", "1a", 0, 0, 0], ["Se", "2d", "1/3", "2/3", 0.2329], ["Se", "6i", 0.1704, 0.8296, 0.7496]], "relaxed_in": "r²SCAN+rVV10", "starting_structure": "a calculated one from the Alexandria database"}}, "ground_state": {"method": "r²SCAN+rVV10", "program": "dft", "energy_above_hull_meV_per_atom": 11, "magnetic_order": "none"}, "run_times": {"this_property": ["r²SCAN+rVV10 single point, 10 runs (12 atoms): from 13 s to 44 s (both of those: 896 k-points) on 16 vCPUs (AMD EPYC), summing to 4.4 min.", "r²SCAN+rVV10 single point, 2 runs (12 atoms, 64 k-points, cell with vacuum): 19 to 23 s each on 4 vCPUs.", "r²SCAN+rVV10 relaxation in a fixed cell, 5 runs (12 atoms, 64 k-points, cell with vacuum): from 10 s to 13 s (both of those: 4 steps) on 16 vCPUs (AMD EPYC), summing to 58 s.", "r²SCAN+rVV10 single point with band energies (12 atoms, 64 k-points, bands at 57 k-points, cell with vacuum): 24 s on 16 vCPUs (AMD EPYC).", "Together these used 95 vCPU-minutes."]}}